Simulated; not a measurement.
{"series": "Capture at the levels of Al_Ga–F_i in crystalline InGaZnO₄, with Ga and Zn ordered in rows", "what_changes": "the charge", "about": "These values are gathered from the members' own records, and the series may have further members that aren't given here. A pair of members is compared in the methods that have both. The methods disagree on it if two put it in opposite orders, each by more than any stated margin, and it's otherwise too close to tell if one is within that margin. Signs are counted likewise. A percentage is null where the mean size is within the margin. Agreement between methods doesn't show that they're right.", "quantities": [{"quantity": "the level above the valence band, in eV", "methods_and_checks": ["DFT, in supercells of 120 to 224 sites, with the screened hybrid HSE06, r²SCAN with 1/ε∞ of exact exchange (DD-r²SCAN), the middle-range hybrid HISS and plain r²SCAN. Each has its own band edges and its own curves, along the line between the two charges' minima. A small v is a vacancy. HSE06's levels passed their lab check, missing 55 measured ones, mostly in Si, Ge and GaN, by 0.13 eV on average (10% of the gap), while HISS's and r²SCAN's failed it. HSE06's differences within a host missed by 0.14 eV, nearly their own mean size, its only three in oxides were about 0.4 eV too shallow, and no gate oxide or silicon nitride was checked."], "members": [{"member": "(+2/+1)", "note": "Its own record has further notes. It's outside the gap in r²SCAN. The search for starts, in HSE06 or r²SCAN, met a state well under its own lowest Al_Ga–F_i(+1), at this charge or another, in which the host had rearranged further or another defect had formed. That state wasn't taken as a start.", "HSE06": 0.06, "DD-r²SCAN": 0.67, "HISS": 0.55}, {"member": "(+1/0)", "note": "Its own record has further notes. It's outside the gap in r²SCAN. The search for starts, in HSE06 or r²SCAN, met a state well under its own lowest Al_Ga–F_i(+1), at this charge or another, in which the host had rearranged further or another defect had formed. That state wasn't taken as a start.", "HSE06": 0.43, "DD-r²SCAN": 1.06, "HISS": 0.92}, {"member": "(0/-1)", "note": "Its own record has further notes.", "HSE06": 0.99, "DD-r²SCAN": 1.63, "HISS": 1.54}], "agreement": {"margin": 0.03, "all methods": {"on_each_member's_sign": {"agree": 3, "disagree": 0}, "on_each_pair's_order": {"agree": 3, "disagree": 0}}, "DD-r²SCAN against HSE06": {"on_each_member's_sign": {"agree": 3, "disagree": 0}, "on_each_pair's_order": {"agree": 3, "disagree": 0}, "mean_difference": 0.627, "mean_absolute_difference_as_percent_of_the_mean_size": 127.0, "mean_absolute_difference_in_changes_between_members_as_percent_of_their_mean_size": 3.2}, "HISS against HSE06": {"on_each_member's_sign": {"agree": 3, "disagree": 0}, "on_each_pair's_order": {"agree": 3, "disagree": 0}, "mean_absolute_difference_as_percent_of_the_mean_size": 103.4, "mean_absolute_difference_in_changes_between_members_as_percent_of_their_mean_size": 6.5}}}, {"quantity": "the mean of the two charges' relaxation energies, in eV", "methods_and_checks": ["DFT, in supercells of 120 to 224 sites, with the screened hybrid HSE06, r²SCAN with 1/ε∞ of exact exchange (DD-r²SCAN), the middle-range hybrid HISS and plain r²SCAN. Each has its own band edges and its own curves, along the line between the two charges' minima. A small v is a vacancy. These missed their lab check: 20 in HSE06, mostly in GaN, were too large by 0.17 eV on average (53% of their mean), as an offset and not a factor, though changes within a host were good to 28%."], "members": [{"member": "(+2/+1)", "note": "Its own record has further notes. HSE06's, DD-r²SCAN's and HISS's rest on an extended curve.", "HSE06": 1.04, "DD-r²SCAN": 1.31, "HISS": 1.43}, {"member": "(+1/0)", "note": "Its own record has further notes. HSE06's and HISS's rest on an extended curve.", "HSE06": 1.29, "DD-r²SCAN": 1.26, "HISS": 1.38}, {"member": "(0/-1)", "note": "Its own record has further notes.", "HSE06": 1.23, "DD-r²SCAN": 1.35, "HISS": 1.46}], "agreement": {"margin": 0.03, "all methods": {"on_each_member's_sign": {"agree": 3, "disagree": 0}, "on_each_pair's_order": {"agree": 0}}, "DD-r²SCAN against HSE06": {"on_each_member's_sign": {"agree": 3, "disagree": 0}, "mean_difference": 0.12, "mean_absolute_difference_as_percent_of_the_mean_size": 11.8, "mean_absolute_difference_in_changes_between_members_as_percent_of_their_mean_size": 120.0}, "HISS against HSE06": {"on_each_member's_sign": {"agree": 3, "disagree": 0}, "on_each_pair's_order": {"agree": 0}, "mean_difference": 0.237, "mean_absolute_difference_as_percent_of_the_mean_size": 19.9, "mean_absolute_difference_in_changes_between_members_as_percent_of_their_mean_size": 120.0}}}, {"quantity": "the classical barrier to capturing an electron, in eV, where the level is in the gap and the curves give one under 2.5", "methods_and_checks": ["DFT, in supercells of 120 to 224 sites, with the screened hybrid HSE06, r²SCAN with 1/ε∞ of exact exchange (DD-r²SCAN), the middle-range hybrid HISS and plain r²SCAN. Each has its own band edges and its own curves, along the line between the two charges' minima. A small v is a vacancy. These missed their lab check: half of 16 in HSE06 were 0.12 to 2.3 eV where the measured activation energy is under 0.09, so a high one doesn't show that the real capture is slow."], "members": [{"member": "(+2/+1)", "note": "Its own record has further notes. HSE06's, DD-r²SCAN's and HISS's rest on an extended curve."}, {"member": "(+1/0)", "note": "Its own record has further notes. HSE06's is 0.2 to 0.4, by where the extension begins. DD-r²SCAN's and HISS's rest on an extended curve. In HSE06 the range of the electron's barrier includes an extension from a point at which two orbitals seem to mix, which tends to be too high."}, {"member": "(0/-1)", "note": "Its own record has further notes.", "HSE06": 0.04}]}, {"quantity": "the classical barrier to capturing a hole, in eV, where the level is in the gap and the curves give one under 2.5", "methods_and_checks": ["DFT, in supercells of 120 to 224 sites, with the screened hybrid HSE06, r²SCAN with 1/ε∞ of exact exchange (DD-r²SCAN), the middle-range hybrid HISS and plain r²SCAN. Each has its own band edges and its own curves, along the line between the two charges' minima. A small v is a vacancy. These missed their lab check: half of 16 in HSE06 were 0.12 to 2.3 eV where the measured activation energy is under 0.09, so a high one doesn't show that the real capture is slow."], "members": [{"member": "(+2/+1)", "note": "Its own record has further notes. DD-r²SCAN's rests on an extended curve.", "DD-r²SCAN": 0.06}, {"member": "(+1/0)", "note": "Its own record has further notes. HSE06's, DD-r²SCAN's and HISS's rest on an extended curve.", "DD-r²SCAN": 0.01, "HISS": 0.03}, {"member": "(0/-1)", "note": "Its own record has further notes. HSE06's, DD-r²SCAN's and HISS's rest on an extended curve.", "HSE06": 0.0, "DD-r²SCAN": 0.03, "HISS": 0.0}]}]}